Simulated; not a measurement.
{"formula": "ZrTa3C4", "space_group": "I4/mmm", "property": "surface energy and work function", "of": {"face": "(1 0 1)", "terminations": ["ZrC, with TaC at 1.02 Å beneath it as cut", "TaC, with TaC at 1.00 Å and TaC at 2.01 Å beneath it as cut"]}, "method": {"name": "r²SCAN on a slab", "program": "dft", "known_error": "In our r²SCAN tests, work functions were 0.2 eV too low on average and up to 0.7 (37 faces of 16 crystals), and five elements' mean surface energies within 21% of measurement; compounds' are untested."}, "notes": ["The surface stress is rough: in our test on one face of a metal, it went from 0.8 to 1.9 N/m with the mesh and the thickness.", "The cut breaks 26.3 Zr–Ta (3.19 Å), 17.5 Ta–C (2.26 Å), 17.5 Ta–Ta (3.19 Å) and 8.8 Zr–C (2.26 to 2.29 Å) bonds per nm², for the two new faces together.", "The slab's two sides differ, so its energy and stress are their means, and any pair of numbers is in the order of the terminations.", "The slab is bare and stoichiometric. A learned potential (PET-OMat) chose its cut and starting positions, from which r²SCAN relaxed it, with its middle held. A reconstruction may have been missed, and no other thickness was tried.", "The values leave out spin–orbit coupling."], "values": {"mean_surface_energy_J_per_m2": 2.51, "work_function_eV": [2.61, 3.74], "mean_tensile_surface_stress_averaged_over_directions_N_per_m": 2.4, "outer_atoms_move_out_from_slab_middle_A": [{"C": -0.1, "Zr": -0.03}, {"C": 0.0, "Ta": -0.22}]}, "structure": {"cell": {"a": 4.518, "c": 9.025}, "sites": [["Zr", "2a", 0, 0, 0], ["Ta", "2b", 0, 0, 0.5], ["Ta", "4d", 0, 0.5, 0.25], ["C", "4c", 0, 0.5, 0], ["C", "4e", 0, 0, 0.2532]], "relaxed_in": "r²SCAN", "starting_structure": "a calculated one, made by putting other elements into a structure from the Materials Project or the Crystallography Open Database and relaxing it with the learned potential PET-OMat", "slab": {"atoms": 24, "thickness_A": 12.1, "surface_cell": {"a": 4.52, "b": 5.53, "gamma": 114.1}}}, "ground_state": {"method": "r²SCAN", "program": "dft", "energy_above_hull_meV_per_atom": 17, "magnetic_order": "none"}, "run_times": {"this_property": ["The learned potential PET-OMat, first guess at the structure, which DFT may not use (8 atoms): 8 s on 4 vCPUs (Intel Xeon).", "The learned potential PET-OMat, screening and relaxations of candidate slabs, 3 runs (at most 112 atoms): from 24 s (1 face) to 84 s (12 faces) on 16 vCPUs, summing to 2.5 min.", "r²SCAN relaxation in a fixed cell (40 atoms, 32 k-points, cell with vacuum, 7 steps): 2.2 min on 4 vCPUs (Intel Xeon 6975P-C).", "r²SCAN single point, 3 runs: from 31 s (8 atoms, 2,160 k-points) to 2.5 min (40 atoms, 72 k-points, cell with vacuum) on 4 vCPUs, summing to 4.3 min.", "r²SCAN relaxation in a fixed cell, 2 runs (24 atoms, 64 k-points, cell with vacuum): 18 s (5 steps) and 30 s (7 steps) on 16 vCPUs (AMD EPYC).", "r²SCAN single point, 2 runs (24 atoms, 144 k-points, cell with vacuum): 15 to 27 s each on 16 vCPUs (AMD EPYC).", "r²SCAN single point (8 atoms, 2,448 k-points): 42 s on 4 vCPUs (AMD EPYC).", "Together these used 94 vCPU-minutes.", "These runs were for 3 cuts of its faces together."]}}